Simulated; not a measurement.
{"formula": "TiV3N4", "space_group": "Pm-3m", "property": "pair of antisites", "of": {"defect": "Ti and V on each other's sites", "charge": 0}, "method": {"name": "r²SCAN supercell, relaxed in a fixed cell", "program": "dft", "known_error": "It wasn't checked against measurement; in seven tests a larger cell changed it by up to 0.34 eV, and may change it by more where the two atoms aren't neighbours or leave their sites."}, "notes": ["Two nearby atoms of unlike elements, from among Ti and V, were exchanged in an antiferromagnetic supercell of 96 atoms that repeats every 10.2 Å, and all atoms were relaxed in the fixed cell.", "The remaining notes are on the crystal's structure and ground state.", "r²SCAN can give a metal moments that are too large, or that the real one lacks, and can choose the wrong order."], "caution": "The crystal's structure or ground state is in some doubt; see the notes after the results.", "values": {"energy_to_exchange_two_nearby_atoms_eV": 0.08}, "structure": {"cell": {"a": 4.18}, "sites": [["Ti", "1a", 0, 0, 0], ["V", "3c", 0, 0.5, 0.5], ["N", "1b", 0.5, 0.5, 0.5], ["N", "3d", 0.5, 0, 0]], "relaxed_in": "r²SCAN", "starting_structure": "an ordered model of a disordered alloy, made by putting other elements into a structure from the Materials Project or the Crystallography Open Database and relaxing it with the learned potential PET-OMat"}, "ground_state": {"method": "r²SCAN", "program": "dft", "energy_above_hull_meV_per_atom": 70, "magnetic_order": "antiferromagnetic"}, "notes_on_the_results": {"notes": ["The cheapest pair is Ti–V (2.95 Å), whose exchange takes 0.08 eV.", "The mean distance to the atoms that were nearest to each site goes from 2.09 to 2.09 Å with V on Ti's site (6 N) and from 2.09 to 2.08 Å with Ti on V's site (6 N).", "The exchanged atoms' moments: V +1.2 μB, against +1.3 on its own site. Each is counted in a sphere whose size follows the atom's shortest bond, so part of a change can come from that. It has a net moment of 0.58 μB.", "The swap is set against the supercell relaxed without it, which lies 0.19 eV under the undistorted crystal. A learned potential (PET-OMat) finds the crystal itself ready to distort, as DFT does, so DFT started from the undistorted crystal. Other minima weren't looked for, and one may be lower. Also relaxed: Ti–V (2.96 Å), 0.04 eV higher.", "The remaining notes are on the crystal's structure and ground state.", "In its magnetic order, a distortion strains the crystal by up to 0.5%, which is averaged out in the structure that is given."]}, "run_times": {"this_property": ["The learned potential PET-OMat, relaxations of a supercell with an antisite pair (96 atoms, 2 defect positions): 47 s on 16 vCPUs (AMD EPYC).", "r²SCAN relaxation in a fixed cell, 3 runs (96 atoms, 3×3×3 k-mesh, spin-polarised): from 8.4 min (7 steps) to 12 min (11 steps) on 16 vCPUs (AMD EPYC), summing to 32 min.", "r²SCAN single point, 7 runs (spin-polarised): from 57 s (16 atoms, 1,080 k-points) to 6.3 min (96 atoms, 3×3×3 k-mesh) on 16 vCPUs, summing to 29 min.", "r²SCAN single point (16 atoms, 162 k-points, spin-polarised): 20 s on 4 vCPUs (AMD EPYC).", "r²SCAN single point, 3 runs (96 atoms, 180 k-points, spin-polarised): 9.8 to 11 min each on 32 vCPUs (AMD EPYC), summing to 31 min.", "Together these used 33 vCPU-hours.", "Its runs, timed or not, include those on the perfect crystal."]}}